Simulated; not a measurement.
{"material": "amorphous B₅₅C₂₈H₁₇ at 2.052 g/cm³", "nominal_atomic_percent": {"B": 55.0, "C": 28.0, "H": 17.0}, "how_its_cells_were_made": "Learned potentials (NEPs) cooled 6 melts of about 112 atoms (starting temperature 3000 to 3300 K) at 26 to 450 K/ps, at the stated density. Of several coolings of each, the amorphous one of lowest energy was annealed by the learned potential PET-MAD. The amorphous ones were 6 from NEP89. VASP, in r²SCAN+rVV10 without spin, then relaxed each glass's atoms at 0 K. Springs hindered gas molecules from forming while it was hot. The density is an input. So fast a quench leaves far more dangling bonds than a real film has, and the composition may really crystallise or unmix.", "cell": "Number 2 of 6. One cell's values scatter about the glass's.", "atoms_in_the_cell": {"B": 61, "C": 31, "H": 19}, "structure": {"method": "A learned potential's quench, last relaxed in r²SCAN+rVV10 by our DFT code.", "cubic_cell_side_angstrom": 9.474, "positions_angstrom": {"B": [[7.91, 1.95, 4.68], [0.31, 6.3, 0.35], [1.04, 8.37, 3.03], [5.53, 8.55, 8.15], [8.33, 0.11, 6.14], [2.4, 8.65, 9.34], [6.44, 8.0, 1.52], [7.95, 6.37, 3.0], [1.7, 8.28, 7.53], [6.8, 5.2, 2.08], [7.25, 8.71, 8.42], [4.63, 3.55, 8.18], [0.39, 1.09, 8.61], [2.94, 6.24, 3.81], [2.38, 2.09, 1.43], [6.36, 5.9, 8.72], [1.42, 5.31, 1.44], [3.83, 8.65, 5.12], [1.0, 0.42, 7.0], [1.98, 1.06, 0.12], [6.2, 0.61, 8.19], [5.82, 3.04, 9.29], [6.95, 6.16, 7.05], [2.32, 3.23, 4.26], [7.12, 2.0, 8.57], [1.31, 2.8, 2.61], [4.89, 8.47, 0.37], [0.78, 9.27, 0.41], [4.93, 5.59, 9.36], [0.12, 8.86, 8.07], [5.13, 6.04, 7.42], [2.72, 0.65, 4.18], [2.18, 3.34, 7.31], [3.82, 2.22, 2.47], [5.92, 0.83, 1.46], [3.59, 6.36, 1.14], [2.67, 0.41, 6.98], [2.66, 8.53, 3.52], [4.52, 4.03, 0.46], [5.47, 6.01, 3.04], [0.09, 6.41, 2.06], [0.04, 6.73, 5.67], [2.94, 5.94, 5.61], [0.05, 6.92, 3.78], [9.09, 7.87, 0.88], [6.32, 7.51, 9.38], [1.0, 7.73, 9.05], [6.37, 1.65, 6.9], [1.71, 7.25, 6.16], [8.4, 0.39, 2.36], [4.44, 9.17, 3.16], [1.95, 1.72, 7.9], [0.37, 5.35, 4.57], [0.72, 8.23, 4.89], [1.33, 5.89, 3.17], [1.28, 5.49, 6.04], [3.25, 0.59, 8.54], [5.46, 7.6, 6.8], [2.05, 4.88, 4.47], [3.63, 7.84, 2.21], [6.25, 4.58, 0.6]], "C": [[6.16, 4.79, 3.69], [9.25, 2.78, 2.62], [3.4, 0.57, 5.62], [0.3, 0.18, 5.51], [5.83, 1.5, 0.08], [8.64, 2.11, 8.96], [7.17, 9.38, 1.61], [2.47, 1.93, 3.3], [7.55, 5.04, 3.73], [4.81, 1.06, 2.5], [6.62, 6.84, 2.47], [5.4, 7.99, 5.37], [5.27, 8.47, 4.21], [2.08, 3.84, 1.68], [4.76, 0.4, 8.98], [8.26, 1.78, 3.13], [8.26, 8.5, 7.29], [3.93, 5.31, 6.69], [8.5, 3.26, 5.3], [8.12, 7.15, 6.48], [6.07, 3.02, 7.55], [3.59, 4.07, 7.2], [2.79, 7.48, 4.94], [3.45, 3.46, 1.5], [0.18, 9.01, 1.91], [3.5, 7.87, 0.65], [7.15, 1.09, 5.67], [7.63, 8.38, 0.47], [4.02, 6.35, 2.67], [1.11, 4.49, 7.26], [8.67, 4.36, 4.36]], "H": [[7.59, 7.45, 5.55], [8.86, 3.36, 1.77], [7.9, 3.59, 6.14], [2.21, 2.72, 5.36], [6.44, 3.93, 7.1], [0.07, 4.2, 7.42], [7.26, 2.15, 2.81], [8.96, 3.14, 8.81], [1.38, 5.08, 8.14], [2.39, 5.95, 0.83], [6.55, 0.3, 5.19], [6.72, 5.32, 6.21], [5.73, 3.84, 4.02], [0.47, 0.99, 4.8], [9.18, 3.77, 3.38], [8.59, 2.01, 0.58], [9.47, 2.98, 5.73], [4.2, 1.32, 5.68], [8.91, 5.74, 9.22]]}}, "density": {"method": "It's an input.", "g_per_cm3": 2.05}, "pressure": {"method": "The static pressure at that density, in r²SCAN+rVV10 by our DFT code.", "known_error": "It was within 1.5 GPa of VASP's in 19 films. It depends on the quench, and isn't a prediction of a deposited film's stress.", "gpa": 0.8}, "thermal_conductivity": {"method": "Calculated by the harmonic theory of Allen and Feldman, in r²SCAN+rVV10 without spin, by our plane-wave PAW DFT code. That relaxed the cell's atoms again at its volume, to 0.003 eV/Å, and found its force constants by perturbation theory, at 500 eV and the k-point (¼, ¼, ¼). They were interpolated to 4×4×4 wavevectors. The long-ranged forces of the Born charges are left out in this cell, where the filled and empty levels at that k-point, which may be a defect's, lie within 0.5 eV, and the levels there are smeared by 0.05 eV. A mode's diffusivity sums its couplings to the others by the heat flux, and we gave that sum's delta function a Gaussian's standard deviation of 2.2 meV, which is four spacings of the lower half of the modes. The modes have Bose–Einstein statistics, and the structure is frozen at every temperature. Anharmonicity, the long free paths of sound waves, any electrons' heat and a film's interfaces are left out.", "known_error": "It failed its check, and can read far too low. For 17 films of silicon nitride, silicon and carbon at room temperature, it gave a median 0.7 of the measured value, and 0.4 to 1.0 for eight in ten. It told them apart no better than one constant does. Hydrogenated silicon came out at a third of the measured value, and a bulk diamond-like carbon at under a tenth. Three carbon films read 0.8 to 1.5 at room temperature, and 0.4 to 0.9 at 100 K.", "cautions": ["Some of these results are doubtful; see the notes after them."], "at_300_k_w_per_m_k": 1.28, "along_x_y_and_z_at_300_k_w_per_m_k": [1.31, 1.31, 1.23], "by_temperature_w_per_m_k": {"100 K": 0.407, "150 K": 0.688, "200 K": 0.932, "250 K": 1.13, "300 K": 1.28, "400 K": 1.5, "500 K": 1.63, "600 K": 1.71}, "notes_on_the_results": {"cautions": ["In this cell, halving or doubling the Gaussian changes the value at 100 K by 26%."]}}, "run_times": ["r²SCAN+rVV10 relaxation, perturbation theory and Allen–Feldman sums in our DFT code (111 atoms): 313 s on 16 vCPUs (AMD EPYC)."]}